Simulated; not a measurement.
{"film": "amorphous In₂O₃", "defect": "one H in an oxygen vacancy", "series": "Single H atoms in oxygen vacancies in amorphous In₂O₃, from site to site", "method": "Plane-wave PAW DFT in our DFT code, at the one k-point (¼, ¼, ¼) and at the film's own fixed lattice. r²SCAN found the structures, with the middle of a smooth cutoff at 330 eV in the searches and then at 540 eV. HSE06, DD-PBE0 and HISS are single points at those structures, at 510 eV. DD-PBE0 has 1/ε∞ = 0.243 of exact exchange, by the film's calculated ε∞, and HISS is a double range-separated hybrid. An even number of electrons was relaxed without spin, and then tested for a lower magnetic state in r²SCAN, but in the hybrids only at saddles with a narrow gap. \"HSE06, relaxed\" is no single point, but has each structure converged again in HSE06. At each charge DFT relaxed starting structures about the site, and for a full shell that stayed there a learned potential proposed more. The lowest form at the site was taken, which needn't be the lowest in the cell. Where hops were searched, it then settled, step by step, into any lower minimum that it reaches with its electrons kept, either over less than 0.2 eV or, if that minimum is no hop away, by a way no higher than its lowest hop. Values are for the settled form unless they say otherwise. Only forms with the H on metal were searched, and a hydroxyl beside trapped electrons may lie lower. Further electrons count as the defect's if a metal within 4.2 Å of the H has a good share of them, so their trap may be a new bond beside it. Some starts at −1 moved metals or an O by 1 to 3 Å to make room for one, and how fast such a form arises is unknown. The learned potential followed up only the first round of those starts, and only where that gave a new or lower form. A formation energy has the Fermi level at the conduction edge, counts O from ½O₂ and H from ½H₂ at rest, and has Kumagai and Oba's correction for a charge's images. A level (q/q′) is the Fermi level at which those charges tie. Levels are counted from the same method's conduction edge in the perfect cell, with its atoms at rest, so a negative one is in the gap and a positive one in the band. That edge is at Γ, from a 2×2×2 mesh. Electrons that spread over more than a quarter of the atoms are the band's, and give no value. Atoms' shares and charges, lengths and harmonic wavenumbers are r²SCAN's. A free energy adds the ideal gas and three modes for each atom that comes or goes, and no other change in the film's vibrations or edges. To see whether the glass itself had relaxed, each full shell's form was undone, with any missing O put back in the best of up to 25 holes. A form one hop away wasn't, and may include such a gain. It's the end of one of the lowest few hops, and others may end lower. In, Ga and Zn count as bonded to O within 2.65, 2.35 and 2.5 Å, and to H within 2.45, 2.2 and 2.25. A bond to O is broken or made if it passes that by 0.15 Å on both sides. Coordinates are in Å from the O, the vacant site, the H or the middle of two H.", "film's_making": "The film is modelled by 7 cubic, periodic and stoichiometric cells of 180 atoms, with no surface and no hydrogen of their own. A learned potential cooled each from a melt, at 30 K/ps from 1,900 to 700 K, at no pressure. Most compositions were cooled more slowly, but those like this one then tend to crystallise. 5 more of this film's cells were dropped for beginning to crystallise. r²SCAN relaxed the cells to zero pressure, though a cube keeps a shear stress of about 1 GPa, and aged them: it put a vacancy (neutral, and +2) or a proton at each O, or a hydride beside each metal atom, relaxed, undid that and relaxed again, and kept any form that was over 0.04 eV lower with no O–O or metal–metal bond. A wider search can still find lower ones. A sputtered or ALD film isn't made so, and its structure may differ.", "known_errors": "At 34 sites r²SCAN's search was repeated with twice the effort and another seed. Of their 60 forms, 49 kept their energy within 0.05 eV. Seven came out lower, by up to 0.4 eV (about 30% of r²SCAN's gap), and four higher, by up to 0.75. Forms in five compositions were relaxed again in cells eight times as large, in r²SCAN at the lower cutoff and with no new search. Some bare vacancies then gave their electrons to the band, and fell by 0.4 to 1.5 eV (30% of r²SCAN's gap or more), so the small cell can hold forms that a film wouldn't. They were all three neutral ones whose filled level lay within 0.3 eV of the conduction edge, three of 13 from there to 0.7, and seven of nine at +1 within 0.6, but none of 13 deeper forms. With electrons kept at the defect, 39 levels moved by 0.05 eV (root mean square; 4% of that gap), and 81 formation energies by 0.06, but 20 others, in which more than five atoms move over 0.5 Å, by 0.18 (15%). At the same structures, 16 r²SCAN levels differed in VASP by 0.04 eV, and 40 formation energies by 0.07 (root mean squares; 3 and 5% of the gap). From each method's conduction edge, 29 levels lay on average 0.57 eV higher in r²SCAN than in the RPA with G₀W₀'s edge, and 0.40 higher in HSE06 (19 and 14% of G₀W₀'s gap). DD-PBE0's and HISS's differed from the RPA's by 2 and 5% of it (root mean squares), though their gaps are 17% wider. Those tests were made before starts that rearrange the film were added at −1. With about twice the starts, that form's energy then stayed within 0.05 eV at 11 of 16 sites, fell at two, by up to 0.7 eV (about half of r²SCAN's gap), and rose at three, by up to 0.5. In cells eight times as large, 20 forms with two electrons trapped beside one H were relaxed again too. Five of the nine whose filled level lay over r²SCAN's conduction edge or within 0.3 eV of it gave them to the band, but none of 11 deeper ones. With their electrons kept, their levels moved by 0.05 eV (root mean square; 3% of r²SCAN's gap). ", "lab_check": "We found no measured thermodynamic level or formation energy of this defect in an amorphous film, so those and their trends with composition are unchecked. In crystalline ZnO, r²SCAN makes H on an O site a shallow donor, as is observed. Five of hydrogen's harmonic wavenumbers in crystalline ZnO and In₂O₃ were 5.3% from measured ones in r²SCAN (root mean square, with the stretches' anharmonicity taken out), which just misses our bar of 5%. This defect's two were 8% low and 5% high. HSE06's gap of amorphous InGaZnO₄ is 21% under measured ones, and DD-PBE0's and HISS's are 8 to 9% over.", "cell": {"atoms": "In72 O108", "side_Å": 13.45, "film's_density_g/cm³": 6.77}, "site": "cell 6, site 176 (In4), an O that was chosen at random, apart from its cell's others", "that_O_in_the_perfect_film": {"its_metals_(and_how_many_O_each_has)": "In at 2.05 Å (6 O), In at 2.14 Å (6 O), In at 2.24 Å (7 O), In at 2.57 Å (6 O)", "Bader_charge_e": -1.29, "electron's_potential_energy_over_the_mean_at_O_eV": 0.41, "atoms_within_3.5_Å_xyz": "O 0.00 0.00 0.00; In -0.44 -0.70 1.88; In 1.78 -0.77 -0.90; In -0.22 1.96 -1.06; In -0.98 -0.90 -2.20; O 0.82 0.43 -2.45; O -2.05 0.83 -1.81; O 0.48 -2.31 -1.63; O 1.73 0.10 2.50; O 1.19 2.83 0.22; O -1.80 2.47 0.61; O -2.70 -0.53 1.51; O -0.30 -2.88 1.31; O 3.34 0.45 -0.25; O -2.35 -2.23 -1.07; In -3.26 1.01 0.00; In 2.68 1.75 1.33"}, "cell's_gap_eV": {"r²SCAN": 0.92, "HSE06": 1.88, "DD-PBE0": 2.5, "HISS": 2.83, "HSE06, relaxed": 1.95}, "calculated_static_permittivity_in_the_correction": 15.9, "charges": [{"charge": "+1", "starting_structures": "28", "hydrogen_is": "H on metal", "hydrogen": [{"nearest_O_Å": 2.621, "its_metals": "In at 1.80 Å (5 O)", "Bader_charge_e": -0.45}], "from_the_chosen_site_Å": 0.26, "film's_change": {"furthest_move": "O by 0.66 Å", "move_over_0.5_Å": "1 O", "bonds_made": "1 In–O"}, "atoms_within_3.5_Å_xyz": "H 0.00 0.00 0.00; In -0.41 -0.66 1.62; In -0.28 2.15 -1.34; In 2.03 -0.75 -1.44; O 0.70 0.57 -2.46; In -1.00 -0.86 -2.51; O 1.74 0.14 2.26; O 0.51 -2.17 -1.84; O -2.03 0.89 -2.02; O -2.69 -0.49 1.23; O -0.28 -2.85 1.05; O 1.16 2.84 -0.01; O -1.79 2.50 0.33; O -0.76 0.96 3.07; O 3.34 0.47 -0.41; In 2.68 1.80 1.10; O -2.32 -2.15 -1.33; In -3.28 1.05 -0.25", "H's_wavenumbers_cm⁻¹": [1524, 616, 577], "formation_energy_eV": {"r²SCAN": 2.21, "HSE06": 2.06, "DD-PBE0": 2.34, "HISS": 2.61, "HSE06, relaxed": 2.12}, "of_which_the_images'_correction_in_r²SCAN_eV": 0.08, "to_add_for_a_free_energy_eV": {"for its O, against 0.2 bar of O₂": {"100 °C": -0.38, "250 °C": -0.53}, "for its H, against 0.05 bar of H₂": {"100 °C": 0.28, "250 °C": 0.4}, "note": "Those two gases can't be in equilibrium together. In H₂, water sets a far lower potential for O, which wasn't calculated."}}, {"charge": "0", "starting_structures": "1, of which 1 gave electrons to the conduction band", "no_form": "r²SCAN found none here, and the hybrids weren't tried."}, {"charge": "−1", "starting_structures": "53, of which 51 gave electrons to the conduction band and 2 went to another place or bonding", "no_form": "r²SCAN found none here, and the hybrids weren't tried."}], "level_(+1/−1)_from_the_conduction_edge_eV": "None was found: in r²SCAN no starting structure held further electrons at the defect while that stayed at its site, so there it's a shallow donor.", "formation_energy_of_this_site's_vacancy_with_no_H,_before_any_settling_elsewhere,_by_charge_eV": {"+2": {"r²SCAN": 1.87, "HSE06": 1.83, "DD-PBE0": 2.4, "HISS": 2.88, "HSE06, relaxed": 1.9}, "0": {"r²SCAN": 3.92, "HSE06": 3.73, "DD-PBE0": 3.75, "HISS": 4.3}}, "energy_of_filling_it_from_H₂,_for_each_H,_with_electrons_at_the_conduction_edge_eV": {"from charge 0 to +1": {"r²SCAN": -1.71, "HSE06": -1.67, "DD-PBE0": -1.41, "HISS": -1.7}, "from charge +2 to +1": {"r²SCAN": 0.34, "HSE06": 0.23, "DD-PBE0": -0.05, "HISS": -0.27, "HSE06, relaxed": 0.22}}, "note_on_the_runs": "A run of rough relaxations has up to four, with the time of all and the steps of the longest.", "run_times": ["rough r²SCAN relaxations of a search, in our DFT code, 14 runs (180 atoms): 38 to 496 s each on 8 vCPUs (AMD EPYC).", "relaxations with a learned potential, and not DFT (180 atoms): 8 s on one shared H100.", "rough r²SCAN relaxations of a search, in our DFT code, 12 runs (180 atoms): 201 to 1,900 s each on 4 vCPUs (AMD EPYC, Intel Xeon).", "r²SCAN relaxation and single point, in our DFT code (180 atoms): 306 s on 8 vCPUs (AMD EPYC).", "single points in HSE06, DD-PBE0, HISS, with the search for lower states, in our DFT code, 2 runs (180 atoms): 45 to 46 s each on one H200.", "HSE06 relaxation and single point, in our DFT code, 2 runs (180 atoms): 20 to 21 s each on one H200.", "r²SCAN force constants by finite differences, in our DFT code, 2 runs (180 atoms): 313 to 380 s each on 8 vCPUs (AMD EPYC, Intel Xeon).", "the molecule O₂ in each method, in our DFT code (2 atoms): 53 s on one H200.", "the molecule H₂ in each method, in our DFT code (2 atoms): 69 s on one H200.", "r²SCAN relaxation and single point, in our DFT code (180 atoms): 14 s on one H200.", "single points in r²SCAN, HSE06, DD-PBE0, HISS, with the search for lower states, in our DFT code (180 atoms): 143 s on one H200.", "single points in HSE06, with the search for lower states, in our DFT code (180 atoms): 47 s on one H200."]}